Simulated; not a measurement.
{"formula": "BiZr4N2S", "space_group": "P-6m2", "property": "electric field gradients and quadrupole couplings", "method": {"name": "r²SCAN", "program": "dft", "known_error": "In our tests on 74 crystals, 83 quadrupole couplings of various elements lay typically 10% from the measured ones, and within 25% four times in five, though small ones can be far off."}, "notes": ["The gradients are for atoms at rest. Vzz is the tensor's principal value of largest size. A coupling is the size of eQVzz/h, for the isotope's tabulated quadrupole moment Q (Stone, IAEA, INDC(NDS)-0833, 2021, and for Bi arXiv:2503.19488). A site's number counts its element's sites in the structure's order. The gradients are calculated with harder PAW data than usual, which can change the gradients at elements other than Bi by about a tenth.", "Spin–orbit coupling is left out, which can move the gradients at and beside Bi. In our tests it moved some heavy elements' by next to nothing, and Bi's in Bi₂Se₃ by over half.", "At Zr1, Zr2, N and S, a coarser mesh of k-points may change the gradient by up to a quarter, or by 0.04 × 10²¹ V/m² where it is small."], "values": {"sites": {"Bi": {"Vzz_1e21_V_per_m2": -33.9, "asymmetry": 0.0, "Vzz_axis": "along c", "isotope": "209Bi", "quadrupole_coupling_size_MHz": 346, "highest_NQR_line_MHz": 57.6}, "Zr1": {"Vzz_1e21_V_per_m2": 1.44, "asymmetry": 0.0, "isotope": "91Zr", "quadrupole_coupling_size_MHz": 6.14, "highest_NQR_line_MHz": 1.84}, "Zr2": {"Vzz_1e21_V_per_m2": 2.65, "asymmetry": 0.0, "isotope": "91Zr", "quadrupole_coupling_size_MHz": 11.3, "highest_NQR_line_MHz": 3.39}, "N": {"Vzz_1e21_V_per_m2": -0.1, "asymmetry": 0.0, "isotope": "14N", "quadrupole_coupling_size_MHz": 0.05, "highest_NQR_line_MHz": 0.037}, "S": {"Vzz_1e21_V_per_m2": 2.55, "asymmetry": 0.0, "isotope": "33S", "quadrupole_coupling_size_MHz": 4.29, "highest_NQR_line_MHz": 2.14}}}, "structure": {"cell": {"a": 3.46, "c": 12.77}, "sites": [["Bi", "1a", 0, 0, 0], ["Zr", "2g", 0, 0, 0.3586], ["Zr", "2h", "1/3", "2/3", 0.1804], ["N", "2i", "2/3", "1/3", 0.2694], ["S", "1d", "1/3", "2/3", 0.5]], "relaxed_in": "r²SCAN", "starting_structure": "a calculated one from the Open Quantum Materials Database"}, "ground_state": {"method": "r²SCAN", "program": "dft", "energy_above_hull_meV_per_atom": 118, "magnetic_order": "none"}, "notes_on_the_results": {"notes": ["By Löwdin's projections, Bi's p orbital along the axis of Vzz holds 1.31 electrons, and the two across it 1.13 each on average. These counts move charge from anions to cations, so they compare only between sites with like neighbours, and to about 0.03 electron. In our tests an imbalance of under 0.2 electron followed the gradient poorly."]}, "run_times": {"this_property": ["r²SCAN single point with electric field gradients (8 atoms, 4,032 k-points, 800 eV cutoff): 31 s on 16 vCPUs (Intel Xeon).", "r²SCAN single point with electric field gradients (8 atoms, 1,620 k-points, 800 eV cutoff): 73 s on 4 vCPUs (Intel Xeon).", "r²SCAN single point (8 atoms, 784 k-points): 26 s on 4 vCPUs (Intel Xeon).", "Together these used 15 vCPU-minutes."]}}